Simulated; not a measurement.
{"formula": "NbO2", "space_group": "I4_1/a", "property": "a dopant's or impurity's charge states, levels and formation energy", "of": {"defect": "interstitial Li"}, "series": ["Guests between the atoms in NbO2 (I4_1/a)", "Li between the atoms in different crystals"], "results": {"r²SCAN": {"method": {"name": "r²SCAN supercell at one k-point, searched from several starting structures in PBEsol, corrected for its size, and set against HSE06's band edges, with the energies of the states that are stable or nearly so from a larger supercell of 192 atoms at four k-points", "program": "VASP 6.6.1 for the supercells and the alignment of the band edges, and our DFT code for the host's permittivities, gap in HSE06 and competing phases, with our own scripts for the search, the relaxations and the size correction", "known_error": "As it's run here, against 10 measured levels of interstitials (all in Si or Ge), this method was 0.08 eV off on average, or 7% of the gap (18% at worst), where guessing mid-gap is 27% off. Any that it didn't find in the gap (2) count as at its edge. That passed our mark. The tests of the method as it's run here weren't blind: the calculation, and our rules for which values count, were refined after results on those cases had been seen, though nothing was fitted to them. Formation energies were checked only for 8 interstitial 3d metals in Si, and were 0.43 eV (16%) from measured ones on average, and mostly too low.", "formation_energies": "They are VASP's, all raised by 0.08 eV, which is our DFT code's difference from it on single points at a charge of +1, each with its own elements. That is because VASP's PAW files here are lighter."}, "values": {"host_band_gap_in_HSE06_eV": 1.5, "stable_charges": [1, 0], "further_charges_may_be_stable": true, "transition_levels": [{"charges": "+1/0", "above_valence_band_eV": null, "below_conduction_band_eV": null}], "formation_energy_with_fermi_level_at_valence_band_top_eV": {"+1": 0.16, "0": null}, "formation_energy_with_fermi_level_in_mid_gap_eV": 0.91, "growth_for_these_energies": {"favours_the_defect": "most", "chemical_potentials_from_elements_at_0_K_eV": {"Li": -2.06}, "in_equilibrium_with": ["solid LiNbO₂ from the Materials Project"]}}, "bader_charges": {"method": "Bader's partition of r²SCAN's density in our DFT code, on VASP's structures and spins, in units of e. They are usually much smaller than formal charges.", "by_the_cell's_charge": {"+1": {"guest": 0.88, "nearest_neighbours": [{"element": "O", "count": 6, "mean_charge": -1.28, "in_the_perfect_crystal": -1.23}]}}}, "second_code": {"method": "Our DFT code repeated the stable states in r²SCAN as single points on VASP's structures and spins, with its own PAW files and its own energies of the elements. It then searched each for a lower electronic state, with the spin free and the atoms held. The structures, the band edges, any change in a larger supercell and any hydrogen-like estimate are taken from the first calculation, so those aren't checked.", "formation_energy_from_the_elements_in_mid_gap": {"VASP_eV": -1.23, "dft_eV": -1.15, "difference_as_percent": 6.7}, "search_by_charge": {"+1": "It found no state more than 0.05 eV lower."}}}, "HSE06": {"method": {"name": "HSE06 supercell at one k-point, with the atoms relaxed from where r²SCAN left them after a search in PBEsol, and corrected for its size, with r²SCAN's changes of energy in a larger supercell of 192 atoms at four k-points", "program": "Our DFT code, after the semilocal runs in VASP 6.6.1, with our own scripts for the search, the relaxations and the size correction", "known_error": "As it's run here, against 9 measured levels of interstitials (all in Si or Ge), this method was 0.13 eV off on average, or 12% of the gap (28% at worst), where guessing mid-gap is 26% off. Any that it didn't find in the gap (2) count as at its edge. That missed our pass mark, since it lacked over a fifth of the levels. It gave no value for 1 more. The tests of the method as it's run here weren't blind: the calculation, and our rules for which values count, were refined after results on those cases had been seen, though nothing was fitted to them."}, "values": {"host_band_gap_eV": 1.5, "stable_charges": [1, 0], "transition_levels": [{"charges": "+1/0", "above_valence_band_eV": 1.33, "below_conduction_band_eV": 0.17, "doubt": "One of its states may have a widely spread carrier, so it is less sure"}]}}, "DD-RSH-CAM": {"method": {"name": "DD-RSH-CAM supercell at one k-point, with the atoms relaxed from where r²SCAN left them after a search in PBEsol, and corrected for its size, with r²SCAN's changes of energy in a larger supercell of 192 atoms at four k-points", "program": "Our DFT code, after the semilocal runs in VASP 6.6.1, with our own scripts for the search, the relaxations and the size correction", "known_error": "As it's run here, against 9 measured levels of interstitials (all in Si or Ge), this method was 0.23 eV off on average, or 20% of the gap (54% at worst), and mostly too high, where guessing mid-gap is 26% off. Any that it didn't find in the gap (2) count as at its edge. That missed our pass mark, since it lacked over a fifth of the levels. It gave no value for 1 more. The tests of the method as it's run here weren't blind: the calculation, and our rules for which values count, were refined after results on those cases had been seen, though nothing was fitted to them."}, "values": {"host_band_gap_eV": 1.53, "stable_charges": [1, 0], "transition_levels": [{"charges": "+1/0", "above_valence_band_eV": 1.28, "below_conduction_band_eV": 0.24, "doubt": "One of its states may have a widely spread carrier, so it is less sure"}]}}}, "agreement": "The functionals r²SCAN, HSE06 and DD-RSH-CAM agree that this defect can turn positive (a donor level), and that it is stable at a charge of +1 and 0. A level counts here however deep it is, and needn't dope the crystal. Further charges may be stable in r²SCAN. The one level that can be compared is (+1/0): HSE06 and DD-RSH-CAM put it 89% and 84% of the way up their gaps, and differ by 5% of the gap. Levels that aren't settled in r²SCAN are left out of this comparison, and may differ more. These results aren't independent: the hybrids start from r²SCAN's structures and spins, or from each other's, and try no other charge, and r²SCAN takes HSE06's band edges.", "formation_energy_from_the_elements_in_mid_gap": {"about": "The guest comes from its element at 0 K, and any atom that it replaces returns to its own, so no compound limits their chemical potentials. The Fermi level is in the middle of HSE06's gap, and each method has its own lowest charge there. The elements have r²SCAN's structures and magnetic orders in each method, but for weak moments and moves worth under 0.05 eV, and any change that r²SCAN found in a larger supercell is added in each. Unless it's noted otherwise, the r²SCAN and rev-vdW-DF2 values are VASP's, shifted by our DFT code's difference from it on single points in r²SCAN. The HSE06 value comes from the same code and supercells as its levels, with no dispersion forces. The rev-vdW-DF2 value comes from single points in VASP on r²SCAN's structures and spins, at each charge within 0.5 eV of the lowest in r²SCAN. HSE06's and rev-vdW-DF2's formation energies haven't been checked against measurements.", "r²SCAN": {"program": "VASP, shifted towards our DFT code", "charge": 1, "energy_eV": -1.15}, "HSE06": {"program": "our DFT code", "charge": 1, "energy_eV": -1.07, "by_charge_with_fermi_level_at_valence_band_top_eV": {"+1": -1.82, "0": -0.49}}, "rev-vdW-DF2": {"program": "VASP, shifted towards our DFT code", "charge": 1, "energy_eV": -1.27}, "agreement": {"on_the_sign": "they agree", "spread_eV": 0.2, "spread_as_percent_of_the_mean_size": 17}}, "explaining_quantities": {"about": "These are for the first supercell, and the charges that came out stable, except those whose energy is only an estimate. Each functional relaxes from the last one's structure, and stops once it's predicted to gain under 8 meV more (16 in r²SCAN, after its first step), so distances may be a few hundredths of an Å off its own minimum, or still the last one's. One k-point can split bonds that should be equal, by as much as 6% for a soft centre in a narrow gap, and so a splitting of that size doesn't show a real distortion. A guest's move off its site may be false too. Orbitals are Kohn–Sham ones at the supercell's one k-point, which misses the band edges, and count from that functional's own valence-band top with no correction for the cell's charge, so they aren't transition levels. The nearest atoms needn't all be bonded.", "host_band_edges_on_r²SCAN's_structure_with_the_mean_potentials_aligned": {"r²SCAN": {"valence_band_top_eV": 0.0, "conduction_band_bottom_eV": 0.7}, "HSE06": {"valence_band_top_eV": -0.5, "conduction_band_bottom_eV": 1.0}}, "host_static_permittivity_in_r²SCAN_principal_values": [21.6, 35.6, 35.6], "r²SCAN": {"moments_and_shares": "within VASP's atomic spheres", "by_charge": {"+1": {"nearest_atoms_Å": {"O": [1.85, 1.85, 2.06, 2.08, 2.13, 2.15]}, "largest_move_of_a_host_atom_Å": 0.27, "the_cell's_moment_μB": 0, "highest_filled_orbital": {"eV": 0.04, "percent_on_the_guest": 0}, "lowest_empty_orbital": {"eV": 0.75, "percent_on_the_guest": 0}}}}, "HSE06": {"moments_and_shares": "Hirshfeld's and Voronoi's, in our DFT code", "by_charge": {"+1": {"nearest_atoms_Å": {"O": [1.82, 1.82, 2.11, 2.13, 2.14, 2.15]}, "largest_move_of_a_host_atom_Å": 0.19, "the_cell's_moment_μB": 0, "highest_filled_orbital": {"eV": -0.01, "percent_on_the_guest": 0}, "lowest_empty_orbital": {"eV": 1.56, "percent_on_the_guest": 0}}, "0": {"nearest_atoms_Å": {"O": [1.82, 1.83, 2.06, 2.07, 2.21, 2.21]}, "largest_move_of_a_host_atom_Å": 0.19, "the_cell's_moment_μB": 1, "moment_on_the_guest_μB": 0.01, "highest_filled_orbital": {"eV": 1.16, "percent_on_the_guest": 1}, "lowest_empty_orbital": {"eV": 1.56, "percent_on_the_guest": 0}}}}, "DD-RSH-CAM": {"moments_and_shares": "Hirshfeld's and Voronoi's, in our DFT code", "by_charge": {"+1": {"nearest_atoms_Å": {"O": [1.81, 1.81, 2.11, 2.13, 2.14, 2.15]}, "largest_move_of_a_host_atom_Å": 0.19, "the_cell's_moment_μB": 0, "highest_filled_orbital": {"eV": -0.01, "percent_on_the_guest": 0}, "lowest_empty_orbital": {"eV": 1.58, "percent_on_the_guest": 0}}, "0": {"nearest_atoms_Å": {"O": [1.81, 1.82, 2.06, 2.06, 2.22, 2.22]}, "largest_move_of_a_host_atom_Å": 0.19, "the_cell's_moment_μB": 1, "moment_on_the_guest_μB": 0.01, "highest_filled_orbital": {"eV": 1.05, "percent_on_the_guest": 1}, "lowest_empty_orbital": {"eV": 1.58, "percent_on_the_guest": 0}}}}}, "structure": {"host": {"relaxed_in": "r²SCAN", "relaxed_by": "our DFT code", "origin_choice": 2, "cell": {"a": 13.726, "c": 5.99}, "sites": [["Nb", "16f", 0.114, 0.1244, 0.4736], ["Nb", "16f", 0.1251, 0.3845, 0.2206], ["O", "16f", 0.0127, 0.3742, 0.9898], ["O", "16f", 0.0259, 0.3757, 0.5032], ["O", "16f", 0.1251, 0.0129, 0.2573], ["O", "16f", 0.125, 0.0239, 0.7486]], "starting_structure": "a measured one from the Crystallography Open Database"}, "defect_in_r²SCAN": {"supercell_vectors_Å": [[-6.863, -6.863, -2.995], [-6.863, 6.863, -2.995], [0.0, 0.0, -11.981]], "the_16_nearest_atoms_from_the_guest_by_charge_Å": {"+1": [["O", -0.24, 1.84, 0.02], ["O", 0.23, -1.84, -0.06], ["O", 1.54, 0.27, 1.34], ["O", -1.54, -0.27, -1.38], ["O", -1.64, -0.34, 1.32], ["O", 1.63, 0.34, -1.36], ["Nb", -1.9, -1.89, -0.14], ["Nb", 1.89, 1.9, 0.1], ["Nb", -1.85, 1.62, 1.38], ["Nb", 1.84, -1.62, -1.42], ["Nb", 1.73, -1.92, 1.35], ["Nb", -1.73, 1.91, -1.39], ["O", 0.37, -1.64, 2.92], ["O", -0.37, 1.63, -2.96], ["O", -0.42, 1.73, 2.94], ["O", 0.42, -1.73, -2.98]]}}}, "notes": {"on all the methods": ["The perfect crystal gains by a distortion that a defect or a carrier set off in another calculation, so it is probably unstable at 0 K. These numbers count from the undistorted form, and a state whose cell has taken up that distortion comes out too low.", "Charges from +1 to −1 were calculated, in a supercell of 96 atoms whose images lie 10.2 Å apart. There, at one mean-value k-point, away from Γ, VASP relaxed 64 defect structures with PBEsol, and then, with r²SCAN, the best at each charge that the defect held. A relaxation stops, often at its first step in the second functional, once it is predicted to gain under 4 meV more in the first or 8 meV in the second (16 after its first step), and that gain is counted. One that runs out of steps may have up to 50 meV left. The size correction (after Kumagai and Oba) uses a static permittivity of 22 to 36 by axis. Of the structures in PBEsol, 24 began from random places, at charges of +1 and 0, and ten of these came to no usable end. Where PBEsol left other forms near the best there, the lowest few were relaxed in r²SCAN too. That stage, with its finds carried to nearby charges, lowered the first supercell's own state by 0.11 eV at 0.", "Only its likeliest places and some random ones were calculated, so a lower one may have been missed.", "A guest that takes a host atom's site, and leaves that atom between the others, can count as this defect too, but the search often misses such forms. The values aren't compared with those of the two as separate defects, which may cost less.", "Only the nearest neighbours are listed, so longer bonds may be left out.", "Every value leaves out spin–orbit coupling, which in r²SCAN hardly changes the host's gap.", "The host was relaxed with its symmetry kept. On a coarser k-mesh that both codes took, VASP's gap with the supercell's PAW files differs from our DFT code's in HSE06 by −0.031 eV (−2.1%).", "DD-RSH-CAM's share of exact exchange comes from the electronic permittivity in r²SCAN, and wasn't made self-consistent. Fitted to the screening in the random-phase approximation on r²SCAN's bands, its inverse range is 1.37 Å⁻¹.", "The search can still miss a lower structure. In 91 settled defects of a random sample, twelve further random starting structures at each charge that they held lowered the least energy at some Fermi level by over 0.1 eV in 11, in r²SCAN's first supercell. The median of those falls was 0.4 eV (17% of the gap), and the largest 1.9 eV. Counting unstable charges too, 27 of 424 states fell by over 0.1 eV. This record's values include no such further random structures.", "At a charge of 0, the stage with random starts replaced the search's earlier state, for a gain of under 0.5 eV. That earlier state didn't go on to any larger supercell or hybrid, where it could be the lower. ", "To scale any error here, 0.1 eV is 6.7% of this crystal's gap in HSE06. The tests and other runs of ours that the methods' notes cite mostly used earlier builds of the programs."], "on r²SCAN": ["Aligned by the mean electrostatic potential, HSE06's valence-band top lies 0.50 eV below r²SCAN's, and its conduction-band bottom 0.31 eV above r²SCAN's, whose gap is 0.70 eV with the supercell's settings. Unless it is said below, a deep level stays put while those edges move, so its depth changes by that edge's shift.", "With r²SCAN, VASP also relaxed the states that are stable or nearly so in a larger supercell, of 192 atoms whose images lie 13.2 Å apart, and corrected them likewise. That changed their energies by +0.05 eV at +1. In that cell they and the perfect crystal were last relaxed with four k-points in place of one, which by itself changed their energies by up to 0.01 eV. The results include those changes, while the structures are the first cell's. Any other charge takes the change of the nearest one that was repeated. Counting from the valence-band top, the first cell alone gave (+1/0) not settled.", "The level (+1/0) isn't settled: at a charge of 0, the search for a trapped electron found, as its lowest, one that is spread over many atoms, whose depth this method can't give. It isn't known whether the defect can turn negative.", "At a charge of +1, it has 6 O at 1.85 to 2.15 Å.", "From its element at 0 K, whatever else that would form, it costs 2.06 eV less.", "These further numbers aren't settled. A state at a charge of 0 isn't counted, since a carrier might trap itself more deeply. If it is counted, then by r²SCAN's own states, at +1, 0 and −1, (+1/0) lies 0.07 eV inside the conduction band. A carrier in a wide orbital is counted from its band edge there, and moves with it from r²SCAN to HSE06. The energy of so spread an electron depends on the cell. At its one k-point, the perfect crystal's lowest empty level lies 0.05 eV above the conduction-band bottom.", "These numbers aren't settled, and are only for information. With the Fermi level at the valence-band top, the formation energy came out at 1.58 eV or less at a charge of 0. A bound isn't a run's energy, but that of the next charge with a weakly bound carrier added.", "O₂ is taken as no richer than at 1000 K and 1 bar, and all else is at 0 K.", "The chemical potentials rest on energies at 0 K in r²SCAN, by our DFT code, of the elements, the host and any competing phases, each relaxed within its symmetry and searched for lower magnetic states in small cells. Those phases were picked from lists of known and predicted crystals by earlier calculations and learned potentials' estimates, so one may have been missed. Unmeasured cells that seem to be only the host with a little of the guest weren't counted."], "on HSE06": ["Our DFT code then relaxed the perfect cell and three of the defect's structures in HSE06, on the same lattice. The perfect cell's atoms moved by up to 0.04 Å, which gained 0.30 eV, and the defect's structures were given the same moves beforehand. The valence-band top and the gap of 1.50 eV are HSE06's by our DFT code for the crystal's own cell, whose atoms were relaxed likewise, but on a k-mesh and with its symmetry kept. That hardly changed the gap.", "A carrier is widely spread in the hybrid. Such an electron's level is less sure.", "At each structure's end our DFT code searched for a lower electronic state, with the net spin free. The atoms were held in that search, so it can miss a state that is lower only once they have moved. For the states that count it found none more than 0.03 eV lower.", "With r²SCAN, VASP also relaxed the states that are stable or nearly so in a larger supercell, of 192 atoms whose images lie 13.2 Å apart, and corrected them likewise. That changed their energies by +0.05 eV at +1. In that cell they and the perfect crystal were last relaxed with four k-points in place of one, which by itself changed their energies by up to 0.01 eV. HSE06 wasn't run in that cell, and its energies at those charges are given the same changes. Any other charge takes the change of the nearest one that was repeated.", "As the Fermi level rises through the gap, the defect's charge goes from +1 to 0. (+1/0) lies 1.33 eV above the valence-band top and 0.17 eV below the conduction-band bottom. No negative state was found to be stable in the gap.", "Counting from the valence-band top, the study from r²SCAN's energies, in the same gap, has (+1/0) not settled.", "At a charge of +1, it has 6 O at 1.82 to 2.15 Å. At a charge of 0, with one unpaired electron and 61% of the atoms' spin on seven Nb, it has 6 O at 1.82 to 2.21 Å.", "The defect's own relaxation in HSE06 gained 0.43 eV at +1 and 1.20 eV at 0. At a charge of 0 a carrier has a wide orbital, which in so small a cell gains up to 0.12 eV too much by exchange with itself, so it may be bound that much less. At a charge of 0 the hybrid started from a structure that may spread the electron too far in so polar a crystal, so its level may be deeper.", "The following capture's numbers are only for information, and aren't settled, since a carrier has a wide orbital, which so small a cell confines. At a charge of 0 the defect can capture a hole from the valence-band top, which frees 1.33 eV. The atoms then move, by 0.7 amu^½ Å in mass-weighted distance, and give 0.20 eV to phonons, so the emission peaks at 1.13 eV. Of that relaxation, 0.12 eV is the correction for the cell's size, mostly for the ions' polarisation beyond it. The motion and its forces are only those within the cell. They relax too little within the cell for the phonons' energy to be told from noise, but by a classical estimate the band is 0.24 eV wide at half its height at 300 K. As it came, that energy is 67 meV, for a Huang–Rhys factor of 2.9, which is only for information. The two states' parabolas cross 1.6 eV up, which is the classical barrier to capture without light. Any error in HSE06's gap passes into these energies."], "on DD-RSH-CAM": ["Our DFT code then relaxed the perfect cell and three of the defect's structures in DD-RSH-CAM, on the same lattice. The perfect cell's atoms moved by up to 0.04 Å, which gained 0.40 eV, and the defect's structures were given the same moves beforehand. The valence-band top and the gap of 1.53 eV are DD-RSH-CAM's by our DFT code for the crystal's own cell, whose atoms were relaxed likewise, but on a k-mesh and with its symmetry kept. That narrowed the gap by 0.02 eV. DD-RSH-CAM's share of exact exchange falls from 100% at short range to 10% at long range, which is the inverse of the crystal's electronic permittivity, and is half way between at 0.3 Å. Where a band edge is made of d levels whose shell isn't full, DD-RSH-CAM's gap can be far too wide: by 1 to 3 eV in the monoxides from MnO to NiO (Liu et al., 2020, J. Phys.: Condens. Matter 32, 015502). In our tests it is 0.7 eV too wide in TiO₂, whose shell is empty, and in LiCoO₂, whose cobalt has no moment, it is 6.5 eV where HSE06 gives 4.2.", "A carrier is widely spread in the hybrid. Such an electron's level is less sure.", "At each structure's end our DFT code searched for a lower electronic state, with the net spin free. The atoms were held in that search, so it can miss a state that is lower only once they have moved. For the states that count it found none more than 0.03 eV lower.", "With r²SCAN, VASP also relaxed the states that are stable or nearly so in a larger supercell, of 192 atoms whose images lie 13.2 Å apart, and corrected them likewise. That changed their energies by +0.05 eV at +1. In that cell they and the perfect crystal were last relaxed with four k-points in place of one, which by itself changed their energies by up to 0.01 eV. DD-RSH-CAM wasn't run in that cell, and its energies at those charges are given the same changes. Any other charge takes the change of the nearest one that was repeated.", "As the Fermi level rises through the gap, the defect's charge goes from +1 to 0. (+1/0) lies 1.28 eV above the valence-band top and 0.24 eV below the conduction-band bottom. No negative state was found to be stable in the gap.", "Counting from the valence-band top, the study from r²SCAN's energies, in HSE06's gap of 1.5 eV, has (+1/0) not settled.", "At a charge of +1, it has 6 O at 1.81 to 2.15 Å. At a charge of 0, with one unpaired electron and 58% of the atoms' spin on seven Nb, it has 4 O at 1.81 to 2.06 Å.", "The defect's own relaxation in DD-RSH-CAM gained 0.41 eV at +1 and 1.14 eV at 0. At a charge of 0 a carrier has a wide orbital, which in so small a cell gains up to 0.18 eV too much by exchange with itself, so it may be bound that much less. At a charge of 0 the hybrid started from a structure that may spread the electron too far in so polar a crystal, so its level may be deeper.", "The following capture's numbers are only for information, and aren't settled, since a carrier has a wide orbital, which so small a cell confines. At a charge of 0 the defect can capture a hole from the valence-band top, which frees 1.28 eV. The atoms then move, by 0.6 amu^½ Å in mass-weighted distance, and give 0.19 eV to phonons, so the emission peaks at 1.10 eV. Of that relaxation, 0.12 eV is the correction for the cell's size, mostly for the ions' polarisation beyond it. The motion and its forces are only those within the cell. They relax too little within the cell for the phonons' energy to be told from noise, but by a classical estimate the band is 0.23 eV wide at half its height at 300 K. As it came, that energy is 67 meV, for a Huang–Rhys factor of 2.8, which is only for information. The two states' parabolas cross 1.6 eV up, which is the classical barrier to capture without light. Any error in DD-RSH-CAM's gap passes into these energies."]}, "run_times": ["HSE06 single point, with a search for lower states, in our DFT code, 2 runs (96 to 97 atoms): 382 to 3,913 s each on 8 vCPUs (AMD EPYC, Intel Xeon).", "HSE06 relaxation, with a search for lower states, in our DFT code, 6 runs (96 to 97 atoms): 936 to 6,594 s each on 8 vCPUs (AMD EPYC, Intel Xeon).", "HSE06 band edges of the host in our DFT code (48 atoms): 78 s on 16 vCPUs (AMD EPYC).", "HSE06 relaxation of the host's own cell in our DFT code (48 atoms): 531 s on 8 vCPUs (AMD EPYC).", "HSE06 band edges of the host in our DFT code (48 atoms): 174 s on 8 vCPUs (AMD EPYC).", "DD-RSH-CAM single point, with a search for lower states, in our DFT code, 2 runs (96 to 97 atoms): 520 to 1,464 s each on 8 vCPUs (AMD EPYC).", "DD-RSH-CAM relaxation, with a search for lower states, in our DFT code, 6 runs (96 to 97 atoms): 1,187 to 9,726 s each on 8 vCPUs (AMD EPYC, Intel Xeon).", "DD-RSH-CAM band edges of the host in our DFT code (48 atoms): 197 s on 16 vCPUs (AMD EPYC).", "DD-RSH-CAM relaxation of the host's own cell in our DFT code (48 atoms): 778 s on 8 vCPUs (AMD EPYC).", "DD-RSH-CAM band edges of the host in our DFT code (48 atoms): 281 s on 8 vCPUs (AMD EPYC).", "HSE06 single point of a reference in our DFT code (1 atoms): 10 s on 8 vCPUs (AMD EPYC).", "r²SCAN single point, with a search for lower states, in our DFT code, 2 runs (96 to 97 atoms): 313 to 336 s each on 8 vCPUs (Intel Xeon).", "r²SCAN single point of a reference in our DFT code (1 atoms): 3 s on 8 vCPUs (AMD EPYC)."]}